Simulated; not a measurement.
{"formula": "Ru3Ir5", "space_group": "Cmmm", "property": "relaxed structure and formation energy", "method": {"name": "r²SCAN", "program": "our DFT code", "known_error": "On alloys and other crystals with few anions or none in our tests, it missed measured formation enthalpies by 0.05 eV per atom and volumes by 1.5% on average. Its competing phases and elements may have used any of our builds. Put on one zero, their energies agreed within 0.13 meV per atom in nine of ten, but about one magnetic run in fifty ended in another state."}, "notes": ["A learned potential took the relaxation's first steps, and DFT finished it. No distortion of lower symmetry was looked for, except any that an order of spins or orbitals brings, so the crystal may be unstable against one.", "The values with spin–orbit coupling rest on a further run, with no atom moved. All the others leave it out. In our tests on six compounds, our DFT code and VASP differed by 0.01 eV per atom on average in the coupling's effect on the formation energy.", "The hull is built from a list of measured and predicted phases of these elements, in the same method. Most of those were relaxed by a learned potential and then loosely by DFT, which in a few left the potential's cell as it was.", "In our tests the cohesive energies of 22 transition metals missed by 0.4 eV per atom on average, and a compound carries its elements' errors in proportion.", "The states at the Fermi level are averaged over about 0.1 eV.", "A label such as Ru1 counts that element's sites, in the structure's order.", "The formation energy is relative to hcp Ru and fcc Ir."], "structure": {"cell": {"a": 7.636, "b": 7.65, "c": 3.816}, "sites": [["Ru", "2a", 0, 0, 0], ["Ru", "4h", 0.2483, 0, 0.5], ["Ir", "2b", 0.5, 0, 0], ["Ir", "4e", 0.25, 0.25, 0], ["Ir", "4j", 0, 0.2486, 0.5]], "relaxed_in": "r²SCAN", "before_relaxation": {"source": "a calculated one from the Alexandria database", "space_group": "Cmmm", "cell": {"a": 7.692, "b": 7.71, "c": 3.853}, "sites": [["Ru", "2a", 0, 0, 0], ["Ru", "4h", 0.2485, 0, 0.5], ["Ir", "2b", 0.5, 0, 0], ["Ir", "4e", 0.25, 0.25, 0], ["Ir", "4j", 0, 0.2486, 0.5]]}}, "values": {"formation_energy_eV_per_atom": -0.036, "energy_above_hull_meV_per_atom": 11, "cohesive_energy_eV_per_atom": 6.85, "band_gap_eV": 0.0, "states_at_fermi_level_per_eV_per_atom": 0.95, "unenhanced_sommerfeld_coefficient_mJ_per_K2_per_mol_of_atoms": 2.24, "density_g_per_cm3": 18.84, "volume_Å3_per_atom": 13.93, "magnetic_order": "none", "formation_energy_with_spin_orbit_eV_per_atom": -0.046, "band_gap_with_spin_orbit_eV": 0.0, "states_at_fermi_level_with_spin_orbit_per_eV_per_atom": 0.93, "dimensions_of_bonding": 3, "is_polar": false, "nearest_neighbours_Å": {"Ru–Ir": 2.69, "Ru–Ru": 2.69, "Ir–Ir": 2.7}, "neighbours": {"Ru1": "4 Ru at 2.69 Å and 8 Ir (4 at 2.69 and 4 at 2.70 Å) [cuboctahedron]", "Ru2": "10 Ir at 2.69 to 2.72 Å and 2 Ru at 2.69 Å [cuboctahedron]", "Ir1": "8 Ir (4 at 2.70 and 4 at 2.71 Å) and 4 Ru at 2.71 Å [cuboctahedron]", "Ir2": "6 Ir at 2.70 Å and 6 Ru at 2.70 Å [cuboctahedron]", "Ir3": "6 Ru (4 at 2.69 and 2 at 2.72 Å) and 6 Ir (4 at 2.70 and 2 at 2.71 Å) [cuboctahedron]"}, "lowest_mixture_of_other_formulas": [{"formula": "RuIr", "space_group": "Pmma", "share_of_atoms": 0.625, "formation_energy_eV_per_atom": -0.052, "structure_is_from": "our own calculations"}, {"formula": "RuIr5", "space_group": "Cmmm", "share_of_atoms": 0.375, "formation_energy_eV_per_atom": -0.038, "structure_is_from": "Alexandria"}], "energy_above_that_mixture_meV_per_atom": 11}, "notes_on_the_results": {"notes": ["Another structure of this formula, one from Alexandria in space group I-4m2, is level with the crystal, and has nearly the same volume.", "No lower state came from starting with parallel or opposed spins."]}, "run_times": {"relaxation_and_ground_state": ["The learned potential PET-MAD, first guess at the structure, which DFT may not use (8 atoms): 11 s on 4 vCPUs (AMD EPYC).", "Our DFT code, r²SCAN single point, 19 runs (8 atoms): from 9 s (300 k-points, light settings) to 38 s (300 k-points, spin-polarised, light settings) on 4 vCPUs (Intel Xeon), summing to 6.2 min.", "Our DFT code, r²SCAN single point, 4 runs (16 atoms, spin-polarised, light settings): from 10 s (160 k-points) to 21 s (192 k-points) on 16 vCPUs, summing to 62 s.", "Our DFT code, r²SCAN relaxation, 2 runs (8 atoms): 10 s (320 k-points, 5 steps) and 10 s (800 k-points, 4 steps) on 16 vCPUs.", "Our DFT code, r²SCAN single point with band energies (8 atoms, 384 k-points, bands at 283 k-points): 8 s on 16 vCPUs (AMD EPYC).", "Our DFT code, r²SCAN single point with density of states (8 atoms, 216 k-points, 1,728-point k-mesh for the density of states): 10 s on 16 vCPUs (Intel Xeon).", "Our DFT code, r²SCAN+SOC single point with density of states (8 atoms, 216 k-points, 1,728-point k-mesh for the density of states): 21 s on 16 vCPUs (AMD EPYC).", "Together these used 58 vCPU-minutes."]}}